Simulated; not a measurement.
{"formula": "Sr6Zn2Sn", "space_group": "Immm", "property": "Bader charges", "method": {"name": "r²SCAN, with Bader's analysis of the density", "program": "our DFT code", "known_error": "In our tests on over 100 crystals, our DFT code's and VASP's mean charges of an element differed by 0.01 e in the median, and by about 0.3 e at most, in perchlorates, where our DFT code's match a calculation with all the electrons."}, "notes": ["Sites are numbered by element in the order of the structure's list, and are given only where an element's atoms differ by 0.05 e or more.", "A Bader charge is not an oxidation state: in a salt it's usually smaller, and in an alloy it also counts how the atoms share the space.", "Our own script averages the atoms' charges, and gives any maximum of the density on a bond between two like atoms of a non-metal or metalloid to those atoms.", "The values leave out spin–orbit coupling.", "The remaining notes are on the crystal's structure and ground state.", "r²SCAN can give a metal moments that are too large, or that the real one lacks, and can choose the wrong order."], "caution": "Some of these results are doubtful; see the notes after them.", "values": {"mean_charges_e": null}, "structure": {"cell": {"a": 10.653, "b": 11.209, "c": 11.448}, "sites": [["Sr", "8l", 0, 0.3102, 0.2483], ["Sr", "8m", 0.1925, 0, 0.1663], ["Sr", "8n", 0.2734, 0.3232, 0], ["Zn", "4g", 0, 0.1656, 0], ["Zn", "4i", 0, 0, 0.3908], ["Sn", "2b", 0, 0.5, 0.5], ["Sn", "2d", 0.5, 0, 0.5]], "relaxed_in": "r²SCAN", "starting_structure": "a calculated one from the Alexandria database"}, "ground_state": {"method": "r²SCAN", "program": "our DFT code", "energy_above_hull_meV_per_atom": 45, "magnetic_order": "antiferromagnetic"}, "notes_on_the_results": {"notes": ["A run for this analysis departs from the ground state's: a moment differs by 0.18 μB. So one of the two isn't converged, or they are in different states. For that reason its figures, which follow, don't count as the crystal's values.", "Bader charges, in e, as each element's mean: Sr +1.02, Zn −1.82 and Sn −2.50.", "Where an element's atoms differ, their charges by site are: Sr1 +0.81, Sr2 +1.10, Sr3 +1.16, Zn1 −1.96, Zn2 −1.69, Sn1 −2.68 and Sn2 −2.31.", "The atoms' regions have mean volumes, in Å³, of: Sr 29.4, Zn 47.8 and Sn 69.7.", "The remaining notes are on the crystal's structure and ground state.", "In its magnetic order, a distortion shifts atoms by up to 0.02 Å, which is averaged out in the structure that is given."]}, "run_times": {"this_property": ["Our DFT code, r²SCAN single point with Bader charges, 2 runs (36 atoms, 75 k-points, spin-polarised): 13 to 14 min each on 16 vCPUs."]}}